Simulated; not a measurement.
{"formula": "Ta3Zn3N", "space_group": "Fd-3m", "property": "Bader charges", "method": {"name": "r²SCAN, with Bader's analysis of the density", "program": "our DFT code", "known_error": "In our tests on over 100 crystals, our DFT code's and VASP's mean charges of an element differed by 0.01 e in the median, and by about 0.3 e at most, in perchlorates, where our DFT code's match a calculation with all the electrons."}, "notes": ["Sites are numbered by element in the order of the structure's list, and are given only where an element's atoms differ by 0.05 e or more.", "A Bader charge is not an oxidation state: in a salt it's usually smaller, and in an alloy it also counts how the atoms share the space.", "Our own script averages the atoms' charges, and gives any maximum of the density on a bond between two like atoms of a non-metal or metalloid to those atoms.", "Electrons between the atoms, as in an electride, count as an atom's unless the density has a maximum there.", "The values leave out spin–orbit coupling."], "structure": {"origin_choice": 2, "cell": {"a": 11.567}, "sites": [["Ta", "48f", 0.4428, 0.125, 0.125], ["Zn", "16c", 0, 0, 0], ["Zn", "32e", 0.2072, 0.2072, 0.2072], ["N", "16d", 0.5, 0.5, 0.5]], "relaxed_in": "r²SCAN", "starting_structure": "a calculated one from the Alexandria database"}, "values": {"mean_charges_e": {"Ta": 0.99, "Zn": -0.35, "N": -1.91}, "charges_of_unlike_sites_e": {"Zn1": -0.21, "Zn2": -0.42}, "mean_basin_volumes_Å3": {"Ta": 15.2, "Zn": 13.8, "N": 9.7}}, "ground_state": {"method": "r²SCAN", "program": "our DFT code", "energy_above_hull_meV_per_atom": 0, "magnetic_order": "none"}, "run_times": {"this_property": ["Our DFT code, r²SCAN single point with Bader charges (28 atoms, 6×6×6 k-mesh): 65 s on 4 vCPUs (AMD EPYC)."]}}